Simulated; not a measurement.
{"formula": "BaSrAu2Bi2", "space_group": "P-3m1", "property": "Bader charges", "method": {"name": "r²SCAN+rVV10, with Bader's analysis of the density", "program": "our DFT code", "known_error": "In our tests on over 100 crystals, our DFT code's and VASP's mean charges of an element differed by 0.01 e in the median, and by about 0.3 e at most, in perchlorates, where our DFT code's match a calculation with all the electrons."}, "notes": ["A Bader charge is not an oxidation state: in a salt it's usually smaller, and in an alloy it also counts how the atoms share the space.", "Our own script averages the atoms' charges, and gives any maximum of the density on a bond between two like atoms of a non-metal or metalloid to those atoms.", "Electrons between the atoms, as in an electride, count as an atom's unless the density has a maximum there.", "The values leave out spin–orbit coupling."], "structure": {"cell": {"a": 4.866, "c": 8.967}, "sites": [["Ba", "1a", 0, 0, 0], ["Sr", "1b", 0, 0, 0.5], ["Au", "2d", "1/3", "2/3", 0.2744], ["Bi", "2d", "1/3", "2/3", 0.7457]], "relaxed_in": "r²SCAN+rVV10", "starting_structure": "a calculated one from the Open Quantum Materials Database"}, "values": {"mean_charges_e": {"Ba": 1.33, "Sr": 1.46, "Au": -0.86, "Bi": -0.53}, "mean_basin_volumes_Å3": {"Ba": 28.4, "Sr": 20.0, "Au": 31.4, "Bi": 36.4}}, "ground_state": {"method": "r²SCAN+rVV10", "program": "our DFT code", "energy_above_hull_meV_per_atom": 0, "magnetic_order": "none"}, "notes_on_the_results": {"notes": ["The remaining notes are on the crystal's structure and ground state.", "The crystal's relaxation began in space group P3m1 with 6 atoms in the primitive cell, and ended within 0.03 Å of the higher symmetry of space group P-3m1."]}, "run_times": {"this_property": ["Our DFT code, r²SCAN+rVV10 single point with Bader charges (6 atoms, 576 k-points): 26 s on 4 vCPUs (AMD EPYC)."]}}